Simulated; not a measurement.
{"pair": "Ca–Br", "atomic_numbers": [20, 35], "series": ["Short-range repulsion between Ca and another atom", "Short-range repulsion between Br and another atom"], "about": "The energy of two neutral atoms as they're pushed together, over that of the separate atoms in the same method. It sets how an ion scatters and slows in plasma etching, sputtering and implantation. Each value is that of the lowest electronic state found with the nuclei at rest. A real collision can be too fast to stay in that state, and can eject electrons, and in a solid the neighbours change the last few eV.", "method": "All-electron calculations in PySCF, spin-unrestricted, with scalar relativity (spin-free X2C), Gaussian nuclei, density fitting and no spin–orbit coupling. The basis is Dyall's uncontracted all-electron triple-zeta one, to which we added even-tempered diffuse functions, and d and f functions in its gaps. It has no counterpoise correction. Of the functionals, r²SCAN is the main one, and only ωB97M-V has a term for dispersion.", "search": "At each distance r²SCAN searched the spins and the numbers of filled σ, π, δ and φ orbitals, in the like double-zeta basis, with real orbitals and the symmetry C2v. It moved one electron at a time, tried the neighbouring distances' configurations and orbitals, and tried opposite spins on the two atoms. The other methods ranked up to twelve of its configurations within 2 eV of its lowest, in that basis. Its own lowest few and each of theirs were then run in the triple-zeta basis, where each method gives its lowest. They all start from r²SCAN's orbitals, so they can miss a state that it puts higher or lacks, as where Hartree–Fock would part the two spins further, or slide into another of the same symmetry. No solution's stability was tested, so one may be a saddle point, and too high. For each free atom, up to eight within 2 eV were run in every method. A d-block atom was also run from every high-spin filling of its s and d orbitals, and of their hybrids. Under about 100 eV, Hartree–Fock then made a like search of its own for the pair, and gives the lower of its two results. MP2 and CCSD(T) weren't run on that search's states.", "correlated_methods": "CCSD(T) is unrestricted MP2 in the triple-zeta basis, plus the difference between CCSD(T) and MP2 in the double-zeta one, without its highest empty orbitals. For the pair it's the lowest over the configurations that are lowest in r²SCAN, ωB97M-V or MP2. A run with an amplitude over 0.6 has broken down, and isn't counted, for the pair or for an atom. CCSD(T) also needs the same Hartree–Fock determinant in both bases. So under 100 eV it isn't given where a jump in the difference between their MP2 correlation energies suggests otherwise, as at about 0.2% of points. MP2 and CCSD(T) correlate the outer 27 of the 55 electrons, and are given only at distances where a gap still lies between those and the rest. In MP2 tests of four heavy pairs that freeze shallow shells, that raised the repulsion by up to 4% at 20 to 110 eV, and by up to 16% at a few eV.", "formulas": "ZBL, Kr–C and Molière aren't calculations of this pair. They're the general screened Coulomb formulas that simulators of sputtering and implantation use, with the last two on Firsov's screening length, as in SDTrimSP's manual (Mutzke et al., report IPP 2019-02).", "numerical_checks": "A sample of 89 pairs was searched again, about twice as widely. Atoms with open d shells are the hardest to search, and there is one such atom in 39 of those pairs, and two in 14. Of the sample's 1845 distances, the second search was over 0.05 eV lower at 5 (at worst by 0.08 eV, for Mg–La at 2.2 Å, or 4% of its energy of 2.11 eV), and the first at 4 (at worst by 0.12 eV, for Br–Zr at 2 Å, or 7.1% of its energy of -1.67 eV). At 24 test geometries of 12 pairs, a much finer grid, exact integrals on the same density, and dropping fewer nearly dependent functions each moved r²SCAN's repulsion by at most 0.004 eV, and at most 0.7%.", "lab_check": "This sort of pair hasn't been checked against measurements, which we have only for pairs of noble gases. Pairs of noble gases missed our check against 26 curves of 14 pairs, which were fitted to the scattering of fast beams between 1954 and 1974, and mostly come from one review (Leonas, Sov. Phys. Usp. 15, 266 (1973)). At the middles of those curves, from 0.4 to 78 eV, r²SCAN's closest approach is off by a mean 5.4% (the mark was 5%, the signed mean is +3.7% and the worst 13%), CCSD(T)'s by 5.4% and the ZBL formula's by 9.7%. In its changes between pairs, of a mean 0.61 Å, r²SCAN is off by 21% (the mark was a third), with the right sign in 219 of the 222 over 0.1 Å.", "doubts": ["Some of these results are doubtful; see the notes after them."], "free_atoms_in_r²SCAN": {"Ca": {"spin": 0, "highest_filled_level_eV": -3.83}, "Br": {"spin": 1, "highest_filled_level_eV": -7.75}}, "energies_eV": [{"distance_Å": 0.25, "r²SCAN": 7675.3, "LDA": 7657.5, "PBE0": 7672.4, "ωB97M-V": 7677.4, "Hartree–Fock": 7686.6, "ZBL": 7664.8, "Kr–C": 7691.9, "Molière": 7637.0}, {"distance_Å": 0.3, "r²SCAN": 5002.8, "LDA": 4987.7, "PBE0": 5000.6, "ωB97M-V": 5004.8, "Hartree–Fock": 5012.5, "ZBL": 4999.5, "Kr–C": 5066.3, "Molière": 5188.2}, {"distance_Å": 0.35, "r²SCAN": 3456.9, "LDA": 3443.6, "PBE0": 3455.1, "ωB97M-V": 3458.9, "Hartree–Fock": 3466.2, "ZBL": 3401.6, "Kr–C": 3473.4, "Molière": 3689.7}, {"distance_Å": 0.4, "r²SCAN": 2484.2, "LDA": 2472.2, "PBE0": 2483.2, "ωB97M-V": 2486.4, "Hartree–Fock": 2496.2, "MP2": 2491.2, "CCSD(T)": 2492.2, "ZBL": 2392.1, "Kr–C": 2454.9, "Molière": 2710.8}, {"distance_Å": 0.45, "r²SCAN": 1764.4, "LDA": 1755.1, "PBE0": 1763.5, "ωB97M-V": 1766.1, "Hartree–Fock": 1772.4, "MP2": 1767.6, "CCSD(T)": 1768.7, "ZBL": 1727.5, "Kr–C": 1777.8, "Molière": 2039.4}, {"distance_Å": 0.5, "r²SCAN": 1272.0, "LDA": 1264.4, "PBE0": 1271.6, "ωB97M-V": 1273.8, "Hartree–Fock": 1279.0, "MP2": 1274.2, "CCSD(T)": 1275.2, "ZBL": 1275.1, "Kr–C": 1313.6, "Molière": 1561.5}, {"distance_Å": 0.6, "r²SCAN": 719.2, "LDA": 713.6, "PBE0": 719.3, "ωB97M-V": 721.0, "Hartree–Fock": 725.8, "MP2": 720.9, "CCSD(T)": 721.9, "ZBL": 731.3, "Kr–C": 752.9, "Molière": 950.1}, {"distance_Å": 0.7, "r²SCAN": 445.5, "LDA": 441.1, "PBE0": 446.0, "ωB97M-V": 447.5, "Hartree–Fock": 452.5, "MP2": 447.2, "CCSD(T)": 448.3, "ZBL": 441.9, "Kr–C": 454.2, "Molière": 598.1}, {"distance_Å": 0.8, "r²SCAN": 290.5, "LDA": 286.6, "PBE0": 291.0, "ωB97M-V": 292.4, "Hartree–Fock": 298.0, "MP2": 292.0, "CCSD(T)": 293.3, "ZBL": 277.5, "Kr–C": 284.8, "Molière": 385.2}, {"distance_Å": 0.9, "r²SCAN": 192.5, "LDA": 188.9, "PBE0": 192.9, "ωB97M-V": 194.2, "Hartree–Fock": 199.6, "MP2": 193.7, "CCSD(T)": 195.0, "ZBL": 179.6, "Kr–C": 183.9, "Molière": 252.3}, {"distance_Å": 1.0, "r²SCAN": 127.0, "LDA": 124.0, "PBE0": 127.5, "ωB97M-V": 129.0, "Hartree–Fock": 133.5, "MP2": 128.4, "CCSD(T)": 129.4, "ZBL": 119.0, "Kr–C": 121.6, "Molière": 167.3}, {"distance_Å": 1.1, "r²SCAN": 84.62, "LDA": 82.15, "PBE0": 85.2, "ωB97M-V": 86.49, "Hartree–Fock": 90.59, "MP2": 85.99, "CCSD(T)": 86.92, "ZBL": 80.56, "Kr–C": 81.76, "Molière": 112.1}, {"distance_Å": 1.2, "r²SCAN": 57.92, "LDA": 55.55, "PBE0": 58.39, "ωB97M-V": 59.23, "Hartree–Fock": 63.12, "MP2": 59.12, "CCSD(T)": 59.7, "ZBL": 55.5, "Kr–C": 55.76, "Molière": 75.78}, {"distance_Å": 1.3, "r²SCAN": 39.97, "LDA": 37.76, "PBE0": 40.22, "ωB97M-V": 40.95, "Hartree–Fock": 44.42, "MP2": 40.89, "CCSD(T)": 41.37, "ZBL": 38.86, "Kr–C": 38.45, "Molière": 51.57}, {"distance_Å": 1.4, "r²SCAN": 27.36, "LDA": 25.53, "PBE0": 27.7, "ωB97M-V": 28.43, "Hartree–Fock": 31.62, "MP2": 28.44, "CCSD(T)": 28.89, "ZBL": 27.62, "Kr–C": 26.74, "Molière": 35.3}, {"distance_Å": 1.5, "r²SCAN": 18.06, "LDA": 16.5, "PBE0": 18.43, "ωB97M-V": 19.21, "Hartree–Fock": 22.1, "MP2": 19.03, "CCSD(T)": 19.59, "ZBL": 19.89, "Kr–C": 18.73, "Molière": 24.29}, {"distance_Å": 1.6, "r²SCAN": 11.35, "LDA": 10.03, "PBE0": 11.71, "ωB97M-V": 12.41, "Hartree–Fock": 14.89, "MP2": 12.19, "CCSD(T)": 12.76, "ZBL": 14.51, "Kr–C": 13.2, "Molière": 16.79}, {"distance_Å": 1.8, "r²SCAN": 2.987, "LDA": 2.072, "PBE0": 3.33, "ωB97M-V": 3.879, "Hartree–Fock": 5.547, "MP2": 3.731, "CCSD(T)": 4.166, "ZBL": 7.989, "Kr–C": 6.642, "Molière": 8.11}, {"distance_Å": 2.0, "r²SCAN": -1.274, "LDA": -1.875, "PBE0": -0.934, "ωB97M-V": -0.503, "Hartree–Fock": 0.593, "MP2": -0.649, "CCSD(T)": -0.291, "ZBL": 4.572, "Kr–C": 3.391, "Molière": 3.967}, {"distance_Å": 2.2, "r²SCAN": -3.275, "LDA": -3.653, "PBE0": -2.938, "ωB97M-V": -2.581, "Hartree–Fock": -1.858, "MP2": -2.742, "CCSD(T)": -2.433, "ZBL": 2.701, "Kr–C": 1.751, "Molière": 1.96}], "closest_approach": {"about": "The turning point of a head-on collision with that energy in the centre-of-mass frame, by interpolating each method's energies.", "values": [{"energy_eV": 1, "distance_Å": {"r²SCAN": 1.876, "LDA": 1.842, "PBE0": 1.891, "ωB97M-V": 1.914, "Hartree–Fock": 1.977, "MP2": 1.907, "CCSD(T)": 1.926, "ZBL": 2.605, "Kr–C": 2.372, "Molière": 2.393}, "formulas'_errors_in_%_of_r²SCAN's_distance": {"ZBL": 38.9, "Kr–C": 26.4, "Molière": 27.6}, "of_the_methods_but_Hartree–Fock": {"spread_in_%_of_r²SCAN's_distance": 4.5, "against_ZBL": "all stop the atoms closer together"}}, {"energy_eV": 3, "distance_Å": {"r²SCAN": 1.8, "LDA": 1.768, "PBE0": 1.811, "ωB97M-V": 1.831, "Hartree–Fock": 1.886, "MP2": 1.825, "CCSD(T)": 1.841, "ZBL": 2.159, "Kr–C": 2.037, "Molière": 2.079}, "formulas'_errors_in_%_of_r²SCAN's_distance": {"ZBL": 20.0, "Kr–C": 13.2, "Molière": 15.5}, "of_the_methods_but_Hartree–Fock": {"spread_in_%_of_r²SCAN's_distance": 4.0, "against_ZBL": "all stop the atoms closer together"}}, {"energy_eV": 10, "distance_Å": {"r²SCAN": 1.625, "LDA": 1.601, "PBE0": 1.631, "ωB97M-V": 1.644, "Hartree–Fock": 1.689, "MP2": 1.64, "CCSD(T)": 1.651, "ZBL": 1.723, "Kr–C": 1.68, "Molière": 1.742}, "formulas'_errors_in_%_of_r²SCAN's_distance": {"ZBL": 6.1, "Kr–C": 3.4, "Molière": 7.2}, "of_the_methods_but_Hartree–Fock": {"spread_in_%_of_r²SCAN's_distance": 3.1, "against_ZBL": "all stop the atoms closer together"}}, {"energy_eV": 30, "distance_Å": {"r²SCAN": 1.376, "LDA": 1.36, "PBE0": 1.379, "ωB97M-V": 1.386, "Hartree–Fock": 1.415, "MP2": 1.386, "CCSD(T)": 1.39, "ZBL": 1.375, "Kr–C": 1.368, "Molière": 1.443}, "formulas'_errors_in_%_of_r²SCAN's_distance": {"ZBL": -0.1, "Kr–C": -0.6, "Molière": 4.9}, "of_the_methods_but_Hartree–Fock": {"spread_in_%_of_r²SCAN's_distance": 2.2, "against_ZBL": "they disagree on the sign"}}, {"energy_eV": 100, "distance_Å": {"r²SCAN": 1.058, "LDA": 1.052, "PBE0": 1.06, "ωB97M-V": 1.063, "Hartree–Fock": 1.074, "MP2": 1.062, "CCSD(T)": 1.064, "ZBL": 1.044, "Kr–C": 1.049, "Molière": 1.129}, "formulas'_errors_in_%_of_r²SCAN's_distance": {"ZBL": -1.3, "Kr–C": -0.9, "Molière": 6.7}, "of_the_methods_but_Hartree–Fock": {"spread_in_%_of_r²SCAN's_distance": 1.2, "against_ZBL": "all stop the atoms farther apart"}}, {"energy_eV": 300, "distance_Å": {"r²SCAN": 0.792, "LDA": 0.789, "PBE0": 0.793, "ωB97M-V": 0.794, "Hartree–Fock": 0.798, "MP2": 0.793, "CCSD(T)": 0.795, "ZBL": 0.783, "Kr–C": 0.788, "Molière": 0.859}, "formulas'_errors_in_%_of_r²SCAN's_distance": {"ZBL": -1.2, "Kr–C": -0.5, "Molière": 8.4}, "of_the_methods_but_Hartree–Fock": {"spread_in_%_of_r²SCAN's_distance": 0.7, "against_ZBL": "all stop the atoms farther apart"}}, {"energy_eV": 1000, "distance_Å": {"r²SCAN": 0.54, "LDA": 0.539, "PBE0": 0.54, "ωB97M-V": 0.54, "Hartree–Fock": 0.541, "MP2": 0.54, "CCSD(T)": 0.541, "ZBL": 0.542, "Kr–C": 0.548, "Molière": 0.589}, "formulas'_errors_in_%_of_r²SCAN's_distance": {"ZBL": 0.4, "Kr–C": 1.4, "Molière": 9.1}, "of_the_methods_but_Hartree–Fock": {"spread_in_%_of_r²SCAN's_distance": 0.3, "against_ZBL": "all stop the atoms closer together"}}, {"energy_eV": 3000, "distance_Å": {"r²SCAN": 0.3712, "LDA": 0.3705, "PBE0": 0.3711, "ωB97M-V": 0.3713, "Hartree–Fock": 0.3717, "ZBL": 0.3674, "Kr–C": 0.3706, "Molière": 0.3831}, "formulas'_errors_in_%_of_r²SCAN's_distance": {"ZBL": -1.0, "Kr–C": -0.1, "Molière": 3.2}, "of_the_methods_but_Hartree–Fock": {"spread_in_%_of_r²SCAN's_distance": 0.2, "against_ZBL": "all stop the atoms farther apart"}}]}, "momentum_transfer_cross_section": {"about": "The classical scattering integral of 1 − cos θ over the impact area, at that energy in the centre-of-mass frame, by our own quadrature. A calculated curve counts only where it's positive, so the pair's attraction is left out. The nuclear stopping is the energy that the moving atom loses to one at rest, integrated over the impact area, and so is that area times half its loss in a head-on collision. It's for the elements' mean masses, and leaves out electronic stopping.", "values": [{"energy_eV": 100, "area_Å²": {"r²SCAN": 4.22, "LDA": 4.15, "PBE0": 4.24, "ωB97M-V": 4.26, "Hartree–Fock": 4.39, "MP2": 4.26, "CCSD(T)": 4.28, "ZBL": 4.06, "Kr–C": 4.09, "Molière": 4.67}, "formulas'_errors_in_%_of_r²SCAN's_area": {"ZBL": -3.9, "Kr–C": -3.2, "Molière": 10.6}, "nuclear_stopping": {"Ca on Br": {"energy_in_the_laboratory_eV": 150, "eV_Å²": {"r²SCAN": 282.0, "ZBL": 271.0}}, "Br on Ca": {"energy_in_the_laboratory_eV": 299, "eV_Å²": {"r²SCAN": 563.0, "ZBL": 541.0}}}}, {"energy_eV": 300, "area_Å²": {"r²SCAN": 2.46, "LDA": 2.43, "PBE0": 2.46, "ωB97M-V": 2.47, "Hartree–Fock": 2.5, "MP2": 2.46, "CCSD(T)": 2.47, "ZBL": 2.35, "Kr–C": 2.39, "Molière": 2.82}, "formulas'_errors_in_%_of_r²SCAN's_area": {"ZBL": -4.1, "Kr–C": -2.7, "Molière": 14.7}, "nuclear_stopping": {"Ca on Br": {"energy_in_the_laboratory_eV": 450, "eV_Å²": {"r²SCAN": 492.0, "ZBL": 472.0}}, "Br on Ca": {"energy_in_the_laboratory_eV": 898, "eV_Å²": {"r²SCAN": 981.0, "ZBL": 941.0}}}}, {"energy_eV": 1000, "area_Å²": {"r²SCAN": 1.18, "LDA": 1.18, "PBE0": 1.18, "ωB97M-V": 1.19, "Hartree–Fock": 1.19, "MP2": 1.19, "CCSD(T)": 1.19, "ZBL": 1.18, "Kr–C": 1.2, "Molière": 1.42}, "formulas'_errors_in_%_of_r²SCAN's_area": {"ZBL": -0.2, "Kr–C": 1.7, "Molière": 19.9}, "nuclear_stopping": {"Ca on Br": {"energy_in_the_laboratory_eV": 1502, "eV_Å²": {"r²SCAN": 791.0, "ZBL": 789.0}}, "Br on Ca": {"energy_in_the_laboratory_eV": 2994, "eV_Å²": {"r²SCAN": 1580.0, "ZBL": 1570.0}}}}, {"energy_eV": 3000, "area_Å²": {"r²SCAN": 0.578, "LDA": 0.576, "PBE0": 0.578, "ωB97M-V": 0.578, "Hartree–Fock": 0.579, "ZBL": 0.57, "Kr–C": 0.581, "Molière": 0.65}, "formulas'_errors_in_%_of_r²SCAN's_area": {"ZBL": -1.4, "Kr–C": 0.6, "Molière": 12.5}, "nuclear_stopping": {"Ca on Br": {"energy_in_the_laboratory_eV": 4505, "eV_Å²": {"r²SCAN": 1160.0, "ZBL": 1140.0}}, "Br on Ca": {"energy_in_the_laboratory_eV": 8981, "eV_Å²": {"r²SCAN": 2310.0, "ZBL": 2280.0}}}}]}, "electronic_states": {"about": "In r²SCAN. The screening is the energy as a share of the bare nuclei's repulsion. The spin is the excess of electrons with one spin over those with the other, or 2S. Where S² is well over S(S + 1), the determinant mixes several spin states, and its spin needn't be the true ground state's. Other methods' spins are given where their lowest configuration's differs. A dipole is positive if the second atom's end is. The next configuration's energy is over the lowest's, and is given only where one that was run lies within 1 eV. It has to differ in its numbers of σ, π, δ or φ electrons, or of doubly filled orbitals.", "values": [{"distance_Å": 0.25, "screening": 0.19, "electrons": "23 σ, 24 π, 8 δ", "spin": 1, "S²": 0.75, "highest_filled_level_eV": -3.78, "dipole_D": 0.83, "starts_tried": 5}, {"distance_Å": 0.3, "screening": 0.149, "electrons": "23 σ, 24 π, 8 δ", "spin": 1, "S²": 0.75, "highest_filled_level_eV": -3.43, "dipole_D": 0.76, "starts_tried": 6}, {"distance_Å": 0.35, "screening": 0.12, "electrons": "23 σ, 24 π, 8 δ", "spin": 1, "S²": 0.75, "highest_filled_level_eV": -3.2, "dipole_D": 0.38, "starts_tried": 8}, {"distance_Å": 0.4, "screening": 0.0986, "electrons": "23 σ, 24 π, 8 δ", "spin": 1, "S²": 0.75, "highest_filled_level_eV": -3.31, "dipole_D": 0.93, "starts_tried": 9}, {"distance_Å": 0.45, "screening": 0.0788, "electrons": "24 σ, 23 π, 8 δ", "spin": 1, "S²": 0.76, "highest_filled_level_eV": -4.8, "dipole_D": -1.36, "next_configuration_eV": 0.36, "starts_tried": 8}, {"distance_Å": 0.5, "screening": 0.0631, "electrons": "24 σ, 23 π, 8 δ", "spin": 1, "S²": 0.75, "highest_filled_level_eV": -4.38, "dipole_D": -1.6, "next_configuration_eV": 0.81, "starts_tried": 9}, {"distance_Å": 0.6, "screening": 0.0428, "electrons": "24 σ, 23 π, 8 δ", "spin": 1, "S²": 0.75, "highest_filled_level_eV": -4.37, "dipole_D": -1.37, "next_configuration_eV": 0.3, "starts_tried": 12}, {"distance_Å": 0.7, "screening": 0.0309, "electrons": "24 σ, 24 π, 7 δ", "spin": 1, "S²": 0.75, "highest_filled_level_eV": -4.5, "dipole_D": -2.1, "starts_tried": 10}, {"distance_Å": 0.8, "screening": 0.0231, "electrons": "24 σ, 24 π, 7 δ", "spin": 1, "S²": 0.75, "highest_filled_level_eV": -2.97, "dipole_D": -1.74, "starts_tried": 15}, {"distance_Å": 0.9, "screening": 0.0172, "electrons": "24 σ, 24 π, 7 δ", "spin": 1, "S²": 0.75, "highest_filled_level_eV": -1.89, "dipole_D": -1.43, "spin_in_other_methods": {"Hartree–Fock": 3}, "next_configuration_eV": 0.3, "starts_tried": 17}, {"distance_Å": 1.0, "screening": 0.0126, "electrons": "25 σ, 24 π, 6 δ", "spin": 3, "S²": 3.75, "highest_filled_level_eV": -3.09, "dipole_D": 0.11, "next_configuration_eV": 0.86, "starts_tried": 18}, {"distance_Å": 1.1, "screening": 0.00923, "electrons": "25 σ, 24 π, 6 δ", "spin": 3, "S²": 3.75, "highest_filled_level_eV": -2.51, "dipole_D": -0.26, "next_configuration_eV": 0.6, "starts_tried": 18}, {"distance_Å": 1.2, "screening": 0.0069, "electrons": "26 σ, 24 π, 5 δ", "spin": 1, "S²": 0.9, "highest_filled_level_eV": -2.89, "dipole_D": 0.71, "spin_in_other_methods": {"Hartree–Fock": 3}, "next_configuration_eV": 0.12, "starts_tried": 18}, {"distance_Å": 1.3, "screening": 0.00516, "electrons": "27 σ, 24 π, 4 δ", "spin": 1, "S²": 0.76, "highest_filled_level_eV": -3.34, "dipole_D": 0.56, "next_configuration_eV": 0.2, "starts_tried": 17}, {"distance_Å": 1.4, "screening": 0.0038, "electrons": "27 σ, 24 π, 4 δ", "spin": 1, "S²": 0.76, "highest_filled_level_eV": -3.25, "dipole_D": -0.61, "starts_tried": 14}, {"distance_Å": 1.5, "screening": 0.00269, "electrons": "27 σ, 24 π, 4 δ", "spin": 1, "S²": 0.75, "highest_filled_level_eV": -3.22, "dipole_D": -1.77, "starts_tried": 13}, {"distance_Å": 1.6, "screening": 0.0018, "electrons": "27 σ, 24 π, 4 δ", "spin": 1, "S²": 0.75, "highest_filled_level_eV": -3.12, "dipole_D": -2.1, "starts_tried": 8}, {"distance_Å": 1.8, "screening": 0.000533, "electrons": "27 σ, 24 π, 4 δ", "spin": 1, "S²": 0.75, "highest_filled_level_eV": -3.18, "dipole_D": -2.05, "starts_tried": 8}, {"distance_Å": 2.0, "screening": -0.000253, "electrons": "27 σ, 24 π, 4 δ", "spin": 1, "S²": 0.75, "highest_filled_level_eV": -3.34, "dipole_D": -2.12, "starts_tried": 8}, {"distance_Å": 2.2, "screening": -0.000715, "electrons": "27 σ, 24 π, 4 δ", "spin": 1, "S²": 0.75, "highest_filled_level_eV": -3.54, "dipole_D": -2.56, "starts_tried": 8}]}, "convergence_with_the_basis": [{"distance_Å": 0.35, "r²SCAN_eV": {"double_zeta": 3488.5, "triple_zeta": 3456.9, "quadruple_zeta": 3453.8}, "triple_over_quadruple_in_%": 0.1}, {"distance_Å": 0.8, "r²SCAN_eV": {"double_zeta": 295.0, "triple_zeta": 290.5, "quadruple_zeta": 289.8}, "triple_over_quadruple_in_%": 0.2}, {"distance_Å": 1.4, "r²SCAN_eV": {"double_zeta": 27.84, "triple_zeta": 27.36, "quadruple_zeta": 27.28}, "triple_over_quadruple_in_%": 0.3}, {"distance_Å": 1.8, "r²SCAN_eV": {"double_zeta": 3.138, "triple_zeta": 2.987, "quadruple_zeta": 2.965}, "triple_over_quadruple_in_%": 0.7}], "against_VASP": {"about": "How close VASP's PAW files can come. These are other runs than those above: r²SCAN without spin and with Fermi smearing of 0.3 eV, for the pair and its atoms, so that both codes treat spin and occupations alike. The values are free energies. VASP had its PBE-made files, a cubic box of 11 Å and the stated cutoff. Its error is against PySCF with all electrons, and includes those of its frozen cores, its overlapping spheres, its cutoff and its box, and that of PySCF's basis. The box's reached 3.5% in tests with Cs, at 3 eV. VASP's error is given as a percentage only where the all-electron repulsion is over 3 eV. A null is a run that didn't converge or finish, as VASP's may not where its spheres overlap far.", "values": [{"distance_Å": 0.9, "all_electrons_eV": 192.7, "VASP_eV": {"Ca_pv and Br at 400 eV": 113.8, "Ca_sv and Br at 400 eV": 144.3, "Ca_sv_GW and Br_GW at 900 eV": 179.7}, "error_in_%": {"Ca_pv and Br at 400 eV": -41.0, "Ca_sv and Br at 400 eV": -25.1, "Ca_sv_GW and Br_GW at 900 eV": -6.7}}, {"distance_Å": 1.0, "all_electrons_eV": 127.8, "VASP_eV": {"Ca_pv and Br at 400 eV": 79.05, "Ca_sv and Br at 400 eV": 98.29, "Ca_sv_GW and Br_GW at 900 eV": 119.5}, "error_in_%": {"Ca_pv and Br at 400 eV": -38.1, "Ca_sv and Br at 400 eV": -23.1, "Ca_sv_GW and Br_GW at 900 eV": -6.5}}, {"distance_Å": 1.1, "all_electrons_eV": 85.3, "VASP_eV": {"Ca_pv and Br at 400 eV": 56.69, "Ca_sv and Br at 400 eV": 68.85, "Ca_sv_GW and Br_GW at 900 eV": 80.36}, "error_in_%": {"Ca_pv and Br at 400 eV": -33.5, "Ca_sv and Br at 400 eV": -19.3, "Ca_sv_GW and Br_GW at 900 eV": -5.8}}, {"distance_Å": 1.2, "all_electrons_eV": 58.08, "VASP_eV": {"Ca_pv and Br at 400 eV": 42.22, "Ca_sv and Br at 400 eV": 49.83, "Ca_sv_GW and Br_GW at 900 eV": 55.34}, "error_in_%": {"Ca_pv and Br at 400 eV": -27.3, "Ca_sv and Br at 400 eV": -14.2, "Ca_sv_GW and Br_GW at 900 eV": -4.7}}, {"distance_Å": 1.3, "all_electrons_eV": 40.27, "VASP_eV": {"Ca_pv and Br at 400 eV": 32.43, "Ca_sv and Br at 400 eV": 36.58, "Ca_sv_GW and Br_GW at 900 eV": 38.87}, "error_in_%": {"Ca_pv and Br at 400 eV": -19.5, "Ca_sv and Br at 400 eV": -9.2, "Ca_sv_GW and Br_GW at 900 eV": -3.5}}, {"distance_Å": 1.4, "all_electrons_eV": 27.62, "VASP_eV": {"Ca_pv and Br at 400 eV": 24.88, "Ca_sv and Br at 400 eV": 26.4, "Ca_sv_GW and Br_GW at 900 eV": 27.08}, "error_in_%": {"Ca_pv and Br at 400 eV": -9.9, "Ca_sv and Br at 400 eV": -4.4, "Ca_sv_GW and Br_GW at 900 eV": -2.0}}, {"distance_Å": 1.5, "all_electrons_eV": 18.36, "VASP_eV": {"Ca_pv and Br at 400 eV": 17.98, "Ca_sv and Br at 400 eV": 18.22, "Ca_sv_GW and Br_GW at 900 eV": 18.16}, "error_in_%": {"Ca_pv and Br at 400 eV": -2.1, "Ca_sv and Br at 400 eV": -0.8, "Ca_sv_GW and Br_GW at 900 eV": -1.1}}, {"distance_Å": 1.6, "all_electrons_eV": 11.65, "VASP_eV": {"Ca_pv and Br at 400 eV": 11.97, "Ca_sv and Br at 400 eV": 11.83, "Ca_sv_GW and Br_GW at 900 eV": 11.54}, "error_in_%": {"Ca_pv and Br at 400 eV": 2.8, "Ca_sv and Br at 400 eV": 1.6, "Ca_sv_GW and Br_GW at 900 eV": -0.9}}, {"distance_Å": 1.8, "all_electrons_eV": 3.269, "VASP_eV": {"Ca_pv and Br at 400 eV": 3.628, "Ca_sv and Br at 400 eV": 3.44, "Ca_sv_GW and Br_GW at 900 eV": 3.199}, "error_in_%": {"Ca_pv and Br at 400 eV": 11.0, "Ca_sv and Br at 400 eV": 5.2, "Ca_sv_GW and Br_GW at 900 eV": -2.2}}, {"distance_Å": 2.0, "all_electrons_eV": -0.982, "VASP_eV": {"Ca_pv and Br at 400 eV": -0.763, "Ca_sv and Br at 400 eV": -0.895, "Ca_sv_GW and Br_GW at 900 eV": -1.038}}, {"distance_Å": 2.2, "all_electrons_eV": -2.97, "VASP_eV": {"Ca_pv and Br at 400 eV": -2.822, "Ca_sv and Br at 400 eV": -2.922, "Ca_sv_GW and Br_GW at 900 eV": -3.008}}]}, "notes_on_the_results": {"doubts": ["At 1.2 Å a coupled-cluster amplitude is over 0.25, so one determinant describes the pair poorly, and MP2 and CCSD(T) are less sure there."]}, "run_times": ["a free atom's levels in PySCF, in r²SCAN and then Hartree–Fock, to choose its frozen core, 2 runs (1 atoms): 3 to 5 s each on 16 vCPUs (AMD EPYC).", "all-electron runs of a free atom in PySCF: a search of its configurations in r²SCAN, and then LDA, PBE0, ωB97M-V, Hartree–Fock, MP2 and CCSD(T), 2 runs (1 atoms): 13 to 25 s each on 16 vCPUs (AMD EPYC).", "all-electron runs of the pair at each distance in PySCF: a search of its configurations in r²SCAN, and then LDA, PBE0, ωB97M-V, Hartree–Fock, MP2 and CCSD(T) (2 atoms): 1,496 s on 32 vCPUs (AMD EPYC).", "a search of the pair's configurations, in all-electron Hartree–Fock in PySCF (2 atoms): 1,328 s on 16 vCPUs (Intel Xeon).", "all-electron r²SCAN single points without spin in PySCF, of the pair and its atoms (2 atoms): 66 s on 16 vCPUs (Intel Xeon)."]}